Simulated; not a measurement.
{"film": "amorphous In–Zn oxide (In:Zn = 5:1)", "defect": "an oxygen vacancy", "method": "Plane-wave PAW DFT in VASP 6.6.1, with the potentials In_d, Ga_d_GW, Zn, O and H, at 450 eV, in a periodic amorphous cell of about 72 metal atoms, made self-consistent at the one k-point (¼, ¼, ¼). Each run begins with a rough one in PBEsol, which in a charged cell gives a BRMIX warning, as it starts from neutral atoms. Every run is a single point at a structure that r²SCAN relaxed in our DFT code, in a cell that a learned potential had quenched. A defect's structure is a minimum from a search about one site. It needn't be the lowest there, nor its charge the stable one. The cell has one defect for about 100 O, and a uniform background cancels any charge. Its O are matched to the perfect film's by the least movement, which also names any vacant site, and a distance from the defect is from the nearest of that site and its H. r²SCAN and LAK are meta-GGAs, and HSE06 is a screened hybrid. A shift is a core electron's binding energy, as XPS sees it, less its element's mean in the perfect cell. An initial-state shift has no hole, and is that of the depth of r²SCAN's 1s level, for the metals too. A shift with the hole comes from the cost in total energy of taking an electron from one atom's O 1s, In 3d, Ga 2p or Zn 2p shell and out of the cell, while the valence electrons relax, without spin, and the atoms and the other core electrons are held. That cost less the 1s level's depth is set against its mean over eight O, or two atoms of that metal, drawn at random from the perfect cell, and the difference is added to the initial-state shift. A defect's cell is aligned with the perfect one on the levels of the half of the atoms that lie furthest from the defect. The atoms described are any hydroxyl's O, the nearest metal to any H on metal and, where electrons are trapped, the nearby metal or pair of metals whose spheres gain most s electrons in r²SCAN. Beside an H, those must also match the metals that hold the electrons in our DFT code. If that leaves no O or no metal, the most changed one is added, which is that within 4 Å whose 1s level the defect moves most, up or down. In, Ga and Zn count as bonded to O within 2.65, 2.35 and 2.5 Å, and to H within 2.45, 2.2 and 2.25, and H to O within 1.3.", "film's_making": "The film is modelled by 7 cubic, periodic and stoichiometric cells of 174 atoms, with no surface and no hydrogen of their own. A learned potential cooled each from a melt, at 30 K/ps from 1,900 to 700 K, at no pressure. Most compositions were cooled more slowly, but those like this one then tend to crystallise. 1 more of this film's cells was dropped for beginning to crystallise. r²SCAN relaxed the cells to zero pressure, though a cube keeps a shear stress of about 1 GPa, and aged them: it put a vacancy (neutral, and +2) or a proton at each O, or a hydride beside each metal atom, relaxed, undid that and relaxed again, and kept any form that was over 0.04 eV lower with no O–O or metal–metal bond. A wider search can still find lower ones. A sputtered or ALD film isn't made so, and its structure may differ.", "known_errors": "An initial-state shift can have the wrong sign beside a defect: in our first 450 or so defects, r²SCAN's hole added 0.4 to 1.0 eV at a hydroxyl, and took 0.3 to 1.0 eV from a metal with trapped electrons, 0.2 ± 0.1 from a hydride's metal and 0.1 ± 0.2 from an O beside a vacancy. Beside a charged defect that was alone, with no free carriers, the shifts would be roughly 0.2 eV higher for each positive charge and lower for each negative one, which can be 100% of them, and that isn't added. The few drawn atoms leave the zero of the shifts with a hole unsure by about 0.04 eV, or 8% of a shift of 0.5 eV. In five defects' cells, a cutoff of 600 eV or four k-points moved r²SCAN's shifts by at most 0.01 eV, or 2% of their mean size. Between gases, such shifts were within about 5% of those of PySCF with all electrons, though each metal had only two or three gases. No larger cell was tried, and no second code has repeated a film.", "lab_check": "Against hydroxyls' measured O 1s shifts in eight crystalline hydroxides and oxyhydroxides, r²SCAN's were 14% (0.16 eV) off on average, mostly too small, which passes our bar of 25%. LAK's and HSE06's were 12% off. In amorphous InGaZnO₄, ZnGa₂O₄ and ZnAl₂O₄, seven separations of O 1s from a metal's line, less the same in that metal's own oxide, were 92% (0.23 eV) off in r²SCAN, which misses that bar, though the sources themselves scatter by 0.1 to 0.3 eV. The shifts of metal–metal bonds in GaSe and InSe had the right sign and were 33% too small, but are too few for a test. No shift at a vacancy or a hydride was checked.", "series": "XPS shifts: oxygen vacancies in amorphous In–Zn oxide (In:Zn = 5:1)", "cell": {"name": "cell 2, site 88", "atoms_with_no_defect": "In60 Zn12 O102", "side_Å": 13.31, "film's_density_g/cm³": 6.63}, "charge": "+2", "metals_about_the_vacant_site_in_the_perfect_film": "InZn2", "atoms_within_4_Å_of_the_defect_or_described_below,_by_their_numbers_in_this_cell,_xyz_in_Å": "the vacant site: 0.00 0.00 0.00; In 48: 1.93 -1.02 1.03; Zn 64: -0.88 2.27 -0.09; Zn 66: -1.61 -0.25 -2.13; O 76: -1.45 -1.95 -1.21; O 82: 2.87 -0.73 -0.71; O 75: -2.33 1.70 0.96; O 129: 0.71 -1.87 2.31; O 95: 0.24 -0.32 -3.09; O 133: -2.05 -1.92 1.77; O 128: -0.19 2.91 -1.73; O 123: -2.74 1.31 -1.86; In 22: 2.41 -0.45 -2.66; O 79: 0.12 3.48 1.01; In 16: -0.81 -1.13 3.41; In 18: -1.47 -3.40 0.33; O 101: 3.10 0.29 2.05; In 55: -3.42 -0.37 1.61; O 161: -2.16 0.44 3.32", "atoms": [{"line": "O 1s of atom 82", "is": "the most changed O within 4 Å", "neighbours_(and_how_many_O_each_metal_has)": "In at 2.00 Å (4 O), In at 2.03 Å (5 O), In at 2.19 Å (5 O)", "from_the_defect_Å": 3.04, "in_the_perfect_film": "In at 1.99 Å (5 O), In at 2.07 Å (5 O), In at 2.11 Å (5 O)", "moved_from_there_Å": 0.08, "initial-state_shift_in_r²SCAN_eV": 0.48, "of_which_the_change_from_the_perfect_film_eV": 0.71, "shift_with_the_hole_eV": {"r²SCAN": 0.58, "LAK": 0.59, "HSE06": 0.63}}, {"line": "In 3d of atom 48", "is": "the most changed metal within 4 Å", "neighbours": "O at 1.97, 2.00, 2.03 and 2.22 Å; nearest metal In at 3.00 Å", "from_the_defect_Å": 2.42, "in_the_perfect_film": "O at 2.04, 2.07, 2.07, 2.07 and 2.35 Å; nearest metal In at 3.17 Å", "moved_from_there_Å": 0.42, "initial-state_shift_in_r²SCAN_eV": 0.57, "of_which_the_change_from_the_perfect_film_eV": 1.09, "shift_with_the_hole_eV": {"r²SCAN": 0.54, "LAK": 0.47, "HSE06": 0.65}}], "other_atoms_within_4_Å": {"columns": "the atom (and its neighbours), its distance from the defect in Å, its initial-state shift in r²SCAN, and the change in that from the perfect film, in eV", "rows": ["Zn 64 (3 O, was 4 O) 2.44 0.91 1.02", "Zn 66 (4 O) 2.68 0.38 0.47", "O 76 (In2Zn) 2.72 -0.33 0.07", "O 75 (In3Zn) 3.04 0.64 0.62", "O 129 (In3) 3.06 0.44 0.55", "O 95 (In3Zn) 3.11 0.23 -0.04", "O 133 (In4) 3.32 0.31 -0.07", "O 128 (InZn2) 3.39 -0.10 0.34", "O 123 (InZn3) 3.56 0.00 0.28", "In 22 (5 O) 3.62 0.16 0.12", "O 79 (In2Zn, was In3Zn) 3.63 -0.27 -0.44", "In 16 (5 O) 3.69 -0.15 0.06", "In 18 (5 O) 3.72 0.24 -0.13", "O 101 (InZn2) 3.73 0.04 0.58", "In 55 (6 O) 3.80 0.42 0.04", "O 161 (In4) 3.98 0.05 0.10"]}, "initial-state_shifts_in_r²SCAN_of_the_cell's_101_O": {"mean_change_from_the_perfect_film_of_the_11_within_4_Å_eV": 0.25, "greatest_eV": {"here": 0.7, "at_the_same_sites_in_the_perfect_film": 0.62}, "number_over_+0.8_eV": {"here": 0, "at_the_same_sites_in_the_perfect_film": 0}}, "rough_addition_to_the_shifts_beside_the_defect_if_it_were_alone,_with_no_background_or_free_carriers,_as_a_point_charge_in_the_film's_calculated_static_permittivity_eV": 0.33, "mean_seconds_for_one_hole_on_16_vCPUs,_with_the_last_two_starting_from_r²SCAN's_orbitals": {"the start in PBEsol": 261, "r²SCAN": 410, "LAK": 560, "HSE06": 2322}, "run_times": ["r²SCAN ground state, with core levels and field gradients, in VASP, 2 runs (173 to 174 atoms): 627 to 808 s each on 16 vCPUs (AMD EPYC).", "single points with a core hole in r²SCAN, then LAK, then HSE06, in VASP, 2 runs (173 atoms): 3,323 to 3,787 s each on 16 vCPUs (Intel Xeon).", "LAK ground state, with core levels and field gradients, in VASP (173 atoms): 639 s on 16 vCPUs (Intel Xeon).", "HSE06 ground state, with core levels and field gradients, in VASP (173 atoms): 3,156 s on 16 vCPUs (AMD EPYC)."]}